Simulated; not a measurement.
{"formula": "SrAu4Sn12", "space_group": "Im-3", "property": "electric field gradients and quadrupole couplings", "method": {"name": "r²SCAN", "program": "dft", "known_error": "These runs use's own PAW data, which differ from the ground state's."}, "notes": ["The gradients are for atoms at rest. Vzz is the tensor's principal value of largest size. A coupling is the size of eQVzz/h, for the isotope's tabulated quadrupole moment Q (Stone, IAEA, INDC(NDS)-0833, 2021).", "Spin–orbit coupling is left out, which can move the gradients at and beside Au and Sn. In our tests it moved some heavy elements' by next to nothing, and Bi's in Bi₂Se₃ by over half.", "The remaining notes are on the crystal's structure and ground state.", "r²SCAN puts grey tin, the reference for Sn, about 0.1 eV per atom too far below white tin, the metal (against the real difference in Mehl et al., arXiv:2010.07168). So a metal's formation energy can be about 0.1 eV too high for each Sn atom, as our fit to measured intermetallics also finds, with a wide scatter. That changes its energy above the hull only where elemental Sn is a competing phase."], "caution": "Some of these results are doubtful; see the notes after them.", "values": {"sites": {"Sr": {"Vzz_1e21_V_per_m2": 0.0}, "Au": {"Vzz_1e21_V_per_m2": 7.93, "asymmetry": 0.0, "Vzz_axis": "along ⟨111⟩", "isotope": "197Au", "quadrupole_coupling_size_MHz": 105, "highest_NQR_line_MHz": 52.5}, "Sn": {"Vzz_1e21_V_per_m2": -6.87, "asymmetry": 0.7}}}, "structure": {"cell": {"a": 9.643}, "sites": [["Sr", "2a", 0, 0, 0], ["Au", "8c", 0.25, 0.25, 0.25], ["Sn", "24g", 0, 0.1546, 0.3499]], "relaxed_in": "r²SCAN", "starting_structure": "a calculated one from the Alexandria database"}, "ground_state": {"method": "r²SCAN", "program": "dft", "energy_above_hull_meV_per_atom": 15, "magnetic_order": "none"}, "notes_on_the_results": {"notes": ["Among the atoms of Au, Vzz lies along 4 different directions.", "By Löwdin's projections in the DFT code, Au's d orbitals hold 9.53 electrons, and dxy + dx²−y² − (dxz + dyz)/2 − dz² is −0.04, with z along the axis of Vzz. These counts move charge from anions to cations, so they compare only between sites with like neighbours, and to about 0.03 electron. A positive imbalance makes Vzz more positive, but uneven p orbitals, which aren't counted, often outweigh it.", "The gradient at Au is less sure than the known error says. Those of linear gold(I) were 11 to 38% too small, and those of square-planar gold(III) up to 1.9 mm/s off, most of all where the measured one is near zero.", "At Sn, a coarser mesh of k-points may change the gradient by up to a quarter, or by 0.04 × 10²¹ V/m² where it is small."]}, "run_times": {"this_property": ["r²SCAN single point with electric field gradients (17 atoms, 8×8×8 k-mesh): 83 s on 4 vCPUs (Intel Xeon).", "r²SCAN single point with electric field gradients on a coarser k-mesh as a check (17 atoms, 6×6×6 k-mesh): 40 s on 4 vCPUs (Intel Xeon).", "r²SCAN single point (17 atoms, 6×6×6 k-mesh): 20 s on 4 vCPUs (AMD EPYC).", "Together these used 9.5 vCPU-minutes."]}}